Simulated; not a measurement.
{"formula": "Ti3Rh2Au3", "space_group": "P-62m", "property": "Mössbauer parameters", "of": {"nucleus": "197Au"}, "method": {"name": "r²SCAN", "program": "dft", "known_error": "Those of linear gold(I) were 11 to 38% too small, and those of square-planar gold(III) up to 1.9 mm/s off, most of all where the measured one is near zero."}, "notes": ["Spin–orbit coupling is left out, which can move the gradients at and beside Au. In our tests it moved some heavy elements' by next to nothing, and Bi's in Bi₂Se₃ by over half.", "The line was fitted to shifts from −1.47 to +2.45 mm/s, so one outside that range may be further off."], "values": {"sites": {"Au": {"isomer_shift_mm_per_s": null, "quadrupole_splitting_mm_per_s": 2.14, "Vzz_1e21_V_per_m2": 19.6, "asymmetry": 0.41, "Vzz_axis": "along c (towards a neighbouring Au)"}}}, "structure": {"cell": {"a": 7.077, "c": 2.969}, "sites": [["Ti", "3f", 0.4122, 0, 0], ["Rh", "2d", "1/3", "2/3", 0.5], ["Au", "3g", 0.7678, 0, 0.5]], "relaxed_in": "r²SCAN", "starting_structure": "a calculated one from the Alexandria database"}, "ground_state": {"method": "r²SCAN", "program": "dft", "energy_above_hull_meV_per_atom": 30, "magnetic_order": "none"}, "notes_on_the_results": {"notes": ["The parameters are for atoms at rest. Velocities are for the γ ray of 77.3 keV. The splitting has the sign of eQVzz, for the ground level's tabulated quadrupole moment Q of +547 mb (Stone, IAEA, INDC(NDS)-0833, 2021).", "At Au the isomer shift comes out as +3.24 mm/s.", "By Löwdin's projections in the DFT code, Au's d orbitals hold 9.62 electrons, and dxy + dx²−y² − (dxz + dyz)/2 − dz² is −0.04, with z along the axis of Vzz. These counts move charge from anions to cations, so they compare only between sites with like neighbours, and to about 0.03 electron. A positive imbalance makes Vzz more positive, but uneven p orbitals, which aren't counted, often outweigh it.", "The isomer shift is against a source in Pt, from the density at the nucleus by a straight line that is fitted to the measured shifts of 12 sites. It misses those by nearly a fifth of their range, so the shift isn't given as a value."]}, "run_times": {"this_property": ["r²SCAN single point with electric field gradients (8 atoms, 3,888 k-points): 2.0 min on 4 vCPUs (Intel Xeon).", "r²SCAN single point with electric field gradients on a coarser k-mesh as a check (8 atoms, 1,701 k-points): 56 s on 4 vCPUs (Intel Xeon).", "r²SCAN single point (8 atoms, 833 k-points): 31 s on 4 vCPUs (AMD EPYC).", "Together these used 14 vCPU-minutes."]}}